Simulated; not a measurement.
{"formula": "RbCeBeSe4", "space_group": "P2_1/m", "property": "magnetic ground state among collinear orders", "method": {"name": "r²SCAN+rVV10", "program": "dft", "known_error": "On compounds of Ce, Yb and the actinides in our tests, it told rightly whether a magnet has a net moment or is an antiferromagnet in 29 of 41, and gave moments to 30 of 43 that have no magnetic order. Its competing phases and elements may have used any of our builds. Put on one zero, their energies agreed within 0.13 meV per atom in nine of ten, but about one magnetic run in fifty ended in another state."}, "notes": ["The moments are spins alone, and a site's is that within a sphere whose radius is about 0.4 of its atom's shortest bond.", "The polarisation is averaged over about 0.1 eV.", "r²SCAN leaves the 4f electron of trivalent Ce at the Fermi level, which can make an insulator a metal. A partly filled 4f shell has several states in r²SCAN, and a calculation can end in one that is up to 0.1 eV per atom above the lowest.", "The moment on Ce is the spin alone, without the orbital moment, which opposes the spin and is usually larger."], "caution": "Some of these results are doubtful; see the notes after them.", "values": {"magnetic_order": "ferromagnetic", "kind_of_order_is_decided_in_this_method": false, "net_moment_μB_per_formula_unit": 0.29, "magnetisation_T": 0.018, "site_moments_μB": {"Ce": 0.35}, "spin_polarisation_at_fermi_level_percent": 79, "list_of_orders": [{"order": "parallel spins", "energy_meV_per_magnetic_atom": 0}, {"order": "spins opposed in all of the Ce–Ce pairs at 4.62 Å, none at 4.73 Å, none at 5.74 Å and all at 8.70 Å", "energy_meV_per_magnetic_atom": 0.1}, {"order": "spins opposed in all of the Ce–Ce pairs at 4.62 Å, none at 4.73 Å, none at 5.74 Å and none at 8.70 Å", "energy_meV_per_magnetic_atom": 0.1}, {"order": "spins opposed in none of the Ce–Ce pairs at 4.62 Å, all at 4.73 Å, none at 5.74 Å and all at 8.70 Å", "energy_meV_per_magnetic_atom": 4.8}, {"order": "spins opposed in half of the Ce–Ce pairs at 4.62 Å, half at 4.73 Å, all at 5.74 Å and half at 8.70 Å", "energy_meV_per_magnetic_atom": 6.0}]}, "structure": {"cell": {"a": 7.071, "b": 5.736, "c": 9.511, "beta": 105.18}, "sites": [["Rb", "2e", 0.2488, 0.25, 0.4547], ["Ce", "2e", 0.2351, 0.25, 0.9432], ["Be", "2e", 0.7612, 0.25, 0.8304], ["Se", "2e", 0.9026, 0.25, 0.0677], ["Se", "2e", 0.9444, 0.25, 0.6808], ["Se", "4f", 0.4971, 0.0037, 0.2098]], "relaxed_in": "r²SCAN+rVV10", "starting_structure": "a calculated one from the Alexandria database"}, "ground_state": {"method": "r²SCAN+rVV10", "program": "dft", "energy_above_hull_meV_per_atom": 59}, "notes_on_the_results": {"notes": ["By their coarse meshes of k-points, the list's energies can be several meV off.", "The magnetic order is undecided, since the lowest states are too close to rank with confidence. The values are for one of them. The pairs that Se bridges at over 140° are Ce–Se–Ce at 5.74 Å (143°). DFT often gives a metal weak moments that the real one lacks, so this one's may not be real.", "This is the lowest state found from 11 collinear starts. The list's distances and energies, per Ce, are from rougher runs with fewer k-points, on the structure relaxed from parallel spins. With the full k-points, and relaxed only where that promised a gain, the best other state lies 3.8 meV per Ce higher. The list leaves out further states, from +4.8 up."]}}